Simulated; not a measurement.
{"formula": "MnTa2Te4", "space_group": "C2/m", "property": "relaxed structure and formation energy", "method": {"name": "r²SCAN", "program": "dft", "known_error": "On magnetic metals in our tests, it missed measured formation enthalpies by 0.08 eV per atom and volumes by 2% on average. Its competing phases and elements may have used any of our builds. Put on one zero, their energies agreed within 0.13 meV per atom in nine of ten, but about one magnetic run in fifty ended in another state."}, "notes": ["A learned potential took the relaxation's first steps, and DFT finished it. No distortion of lower symmetry was looked for, except any that an order of spins or orbitals brings, so the crystal may be unstable against one.", "The values with spin–orbit coupling rest on a further run, with no atom moved and the spins started along c. All the others leave it out.", "The hull is built from a list of measured and predicted phases of these elements, in the same method. Most of those were relaxed by a learned potential and then loosely by DFT, which in a few left the potential's cell as it was.", "In our tests the cohesive energies of 22 transition metals missed by 0.4 eV per atom on average, and a compound carries its elements' errors in proportion.", "The states at the Fermi level are averaged over about 0.1 eV.", "A label such as Te1 counts that element's sites, in the structure's order.", "The formation energy is relative to antiferromagnetic δ-Mn (lower in r²SCAN than its usual form), bcc Ta and trigonal Te.", "Our list of phases has no other structure of this formula, so none was compared.", "r²SCAN can give a metal moments that are too large, or that the real one lacks, and can choose the wrong order."], "structure": {"cell": {"a": 15.275, "b": 3.752, "c": 6.735, "beta": 115.69}, "sites": [["Mn", "2a", 0, 0, 0], ["Ta", "4i", 0.2541, 0, 0.3281], ["Te", "4i", 0.1031, 0, 0.4528], ["Te", "4i", 0.3552, 0, 0.02]], "relaxed_in": "r²SCAN", "before_relaxation": {"source": "a calculated one from the Alexandria database", "space_group": "C2/m", "cell": {"a": 15.23, "b": 3.709, "c": 6.746, "beta": 115.29}, "sites": [["Mn", "2a", 0, 0, 0], ["Ta", "4i", 0.2548, 0, 0.3275], ["Te", "4i", 0.1009, 0, 0.448], ["Te", "4i", 0.3564, 0, 0.0244]]}}, "values": {"formation_energy_eV_per_atom": -0.422, "energy_above_hull_meV_per_atom": 52, "cohesive_energy_eV_per_atom": 4.45, "band_gap_eV": 0.0, "states_at_fermi_level_per_eV_per_atom": 0.3, "unenhanced_sommerfeld_coefficient_mJ_per_K2_per_mol_of_atoms": 0.71, "density_g_per_cm3": 8.85, "volume_Å3_per_atom": 24.85, "magnetic_order": "antiferromagnetic", "kind_of_order_is_decided_in_this_method": true, "net_moment_μB_per_formula_unit": 0.0, "formation_energy_with_spin_orbit_eV_per_atom": -0.414, "band_gap_with_spin_orbit_eV": 0.0, "states_at_fermi_level_with_spin_orbit_per_eV_per_atom": 0.33, "dimensions_of_bonding": 3, "is_polar": false, "nearest_neighbours_Å": {"Mn–Te": 2.76, "Ta–Te": 2.77}, "neighbours": {"Mn": "6 Te (2 at 2.76 and 4 at 2.95 Å) [MnTe₆ octahedron, angles 79 to 101°]", "Ta": "6 Te at 2.77 to 3.08 Å and 2 Ta at 3.02 Å [TaTe₆ octahedron, uneven bonds, angles 75 to 114°]", "Te1": "1 Mn at 2.76 Å and 3 Ta (2 at 2.77 and 1 at 2.78 Å)", "Te2": "3 Ta (2 at 2.90 and 1 at 3.08 Å) and 2 Mn at 2.95 Å"}, "shortest_distances_of_other_pairs_Å": {"Mn–Ta": 3.54, "Mn–Mn": 3.75}, "lowest_mixture_of_other_formulas": [{"formula": "Ta2Te3", "space_group": "C2/m", "share_of_atoms": 0.714, "formation_energy_eV_per_atom": -0.421, "structure_is_from": "the Materials Project"}, {"formula": "MnTe", "space_group": "P4/nmm", "share_of_atoms": 0.286, "formation_energy_eV_per_atom": -0.607, "structure_is_from": "our own calculations"}], "energy_above_that_mixture_meV_per_atom": 52}, "notes_on_the_results": {"notes": ["Through its 6 Te, Mn shares faces with 2 Ta, edges with 2 Mn, and corners with 12 Ta. Through its 6 Te, Ta shares a face with 1 Mn, edges with 6 Ta, and corners with 6 Mn.", "The MnTe in the mixture lies 49 meV per atom below its usual form, which is in space group P6_3/mmc (COD 1537607)."]}, "run_times": {"relaxation_and_ground_state": ["The learned potential PET-OMat, first guess at the structure, which DFT may not use (7 atoms): 10 s on 4 vCPUs (AMD EPYC).", "r²SCAN single point (7 atoms, 60 k-points, spin-polarised): 23 s on 4 vCPUs (Intel Xeon).", "r²SCAN single point, 13 runs (spin-polarised): from 5 s (7 atoms, 288 k-points, light settings) to 92 s (28 atoms, 72 k-points, light settings) on 16 vCPUs, summing to 7.8 min.", "r²SCAN relaxation, 2 runs (spin-polarised, 7 steps): 30 s (14 atoms, 120 k-points) and 39 s (7 atoms, 240 k-points) on 16 vCPUs (Intel Xeon).", "r²SCAN single point with band energies (14 atoms, 320 k-points, bands at 232 k-points, spin-polarised): 32 s on 16 vCPUs (AMD EPYC).", "r²SCAN single point with density of states (14 atoms, 54 k-points, 432-point k-mesh for the density of states, spin-polarised): 14 s on 16 vCPUs (AMD EPYC).", "r²SCAN+SOC single point with density of states (14 atoms, 54 k-points, 432-point k-mesh for the density of states): 51 s on 16 vCPUs (AMD EPYC).", "Together these used 2.9 vCPU-hours."]}}